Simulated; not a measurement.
{"formula": "Nb6Fe16Si7", "space_group": "Fm-3m", "property": "relaxed structure and formation energy", "method": {"name": "r²SCAN", "program": "dft", "known_error": "On magnetic metals in our tests, it missed measured formation enthalpies by 0.08 eV per atom and volumes by 2% on average. Its competing phases and elements may have used one too. Put on one zero, their energies agreed within 0.13 meV per atom in nine of ten, but about one magnetic run in fifty ended in another state."}, "notes": ["A learned potential took the relaxation's first steps, and DFT finished it. No distortion of lower symmetry was looked for, except any that an order of spins or orbitals brings, so the crystal may be unstable against one.", "The hull is built from a list of measured and predicted phases of these elements, in the same method. Most of those were relaxed by a learned potential and then loosely by DFT, which in a few left the potential's cell as it was.", "In our tests the cohesive energies of 22 transition metals missed by 0.4 eV per atom on average, and a compound carries its elements' errors in proportion.", "The states at the Fermi level are averaged over about 0.1 eV.", "A label such as Fe1 counts that element's sites, in the structure's order.", "The formation energy is relative to bcc Nb, ferromagnetic bcc Fe and diamond Si.", "Our list of phases has no other structure of this formula, so none was compared.", "r²SCAN puts the magnetic metals Cr, Fe and Co too low in energy beside many of their compounds, so one that has been made can seem unstable, most of all where that element is among its competing phases. In our tests, the formation energies of CoSb, Co₂P, Zr₂Co, HfCo₂, FeGe, FeSi and Cr₃Si lay about 0.1 to 0.2 eV per atom above measured ones, but those of Pt's alloys with Cr or Fe (CrPt₃, FePt, FePt₃ and Fe₃Pt) lay about as far below.", "r²SCAN can give a metal moments that are too large, or that the real one lacks, and can choose the wrong order."], "caution": "Some of these results are doubtful; see the notes after them.", "values": {"formation_energy_eV_per_atom": -0.312, "energy_above_hull_meV_per_atom": 76, "cohesive_energy_eV_per_atom": 5.34, "band_gap_eV": 0.0, "states_at_fermi_level_per_eV_per_atom": 0.6, "unenhanced_sommerfeld_coefficient_mJ_per_K2_per_mol_of_atoms": 1.41, "density_g_per_cm3": 7.43, "volume_Å3_per_atom": 12.7, "magnetic_order": "antiferromagnetic", "kind_of_order_is_decided_in_this_method": true, "net_moment_μB_per_formula_unit": 0.0, "dimensions_of_bonding": 3, "is_polar": false, "nearest_neighbours_Å": {"Fe–Si": 2.32, "Nb–Fe": 2.78}, "neighbours": {"Nb": "8 Fe (4 at 2.78 and 4 at 2.82 Å), 4 Si at 2.90 Å and 4 Nb at 3.20 Å", "Fe1": "4 Si (1 at 2.35 and 3 at 2.50 Å), 6 Fe (3 at 2.53 and 3 at 2.71 Å) and 3 Nb at 2.82 Å", "Fe2": "3 Si at 2.32 Å, 6 Fe at 2.53 Å and 3 Nb at 2.78 Å [icosahedron]", "Si1": "8 Fe at 2.35 Å [cube]", "Si2": "8 Fe (4 at 2.32 and 4 at 2.50 Å) and 4 Nb at 2.90 Å [icosahedron]"}, "lowest_mixture_of_other_formulas": [{"formula": "NbFeSi", "space_group": "Pnma", "share_of_atoms": 0.621, "formation_energy_eV_per_atom": -0.565, "structure_is_from": "the Materials Project"}, {"formula": "Fe10Si", "space_group": "C2/m", "share_of_atoms": 0.379, "formation_energy_eV_per_atom": -0.097, "structure_is_by_analogy": true}], "energy_above_that_mixture_meV_per_atom": 76}, "structure": {"cell": {"a": 11.38}, "sites": [["Nb", "24e", 0.3013, 0, 0], ["Fe", "32f", 0.1193, 0.1193, 0.1193], ["Fe", "32f", 0.3286, 0.3286, 0.3286], ["Si", "4a", 0, 0, 0], ["Si", "24d", 0, 0.25, 0.25]], "relaxed_in": "r²SCAN", "before_relaxation": {"source": "a calculated one from the Materials Project", "space_group": "Fm-3m", "cell": {"a": 11.152}, "sites": [["Nb", "24e", 0.293, 0, 0], ["Fe", "32f", 0.1204, 0.1204, 0.1204], ["Fe", "32f", 0.3257, 0.3257, 0.3257], ["Si", "4a", 0, 0, 0], ["Si", "24d", 0, 0.25, 0.25]]}}, "notes_on_the_results": {"notes": ["The relaxed crystal is itself among the listed phases, one from the Materials Project, and the Materials Project or the COD lists a sample in its space group.", "In its magnetic order, a distortion strains the crystal by up to 0.6% and shifts atoms by up to 0.05 Å, which is averaged out in the structure that is given."]}, "run_times": {"relaxation_and_ground_state": ["The learned potential PET-OMat, first guess at the structure, which DFT may not use (29 atoms): 14 s on 4 vCPUs (Intel Xeon).", "r²SCAN single point (29 atoms, 3×3×3 k-mesh, spin-polarised): 51 s on 4 vCPUs (AMD EPYC).", "r²SCAN single point, 11 runs (29 atoms, 5×5×5 k-mesh, spin-polarised, light settings): 25 s to 18 min each on 16 vCPUs, summing to 75 min.", "r²SCAN single point, 2 runs (29 atoms, 5×5×5 k-mesh, spin-polarised, light settings): 5.1 to 8.1 min each on 32 vCPUs (AMD EPYC).", "r²SCAN relaxation, 4 runs: from 15 s (29 atoms, 5×5×5 k-mesh, 7 steps) to 3.3 min (58 atoms, 64 k-points, spin-polarised, 7 steps) on 16 vCPUs (AMD EPYC), summing to 6.2 min.", "r²SCAN single point (29 atoms, 5×5×5 k-mesh, light settings): 16 s on 4 vCPUs (AMD EPYC).", "r²SCAN single point, 56 runs (spin-polarised): from 11 s (29 atoms, 5×5×5 k-mesh, light settings) to 1.8 min (58 atoms, 64 k-points, light settings) on 16 vCPUs (AMD EPYC), summing to 42 min.", "r²SCAN single point, with its SCF unconverged, 2 runs (29 atoms, 5×5×5 k-mesh, spin-polarised, light settings): 9.2 to 11 min each on 16 vCPUs (AMD EPYC).", "r²SCAN single point with band energies (58 atoms, 108 k-points, bands at 39 k-points, spin-polarised): 3.5 min on 16 vCPUs (AMD EPYC).", "Together these used 46 vCPU-hours."]}}